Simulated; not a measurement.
{"material": "amorphous SiO₂/largely crystalline HfO₂ with an oxide layer of 50% Ca and 50% Po", "family": "dipole layers between amorphous silica and largely crystalline hafnia", "design": {"dopant": "Ca", "codopant": "Po", "share": 50}, "added_cations_1e14_per_cm2": {"Ca": 3.63, "Po": 3.63}, "method": "Learned potentials made this structure. NEP89 quenched the two films, and PET-MAD relaxed them, and then, with every mass set to 25 u, melted the middle of the stack at 5000 K, held it at 3200 K for 4.5 ps, cooled it to 1400 K in 9 ps and then to 100 K, and relaxed it. r²SCAN at 500 eV (PAW, Γ point, dipole correction) then relaxed it for up to 12 steps, towards 0.12 eV/Å. Atoms tagged 0 stayed where the potentials put them, and those tagged 2 moved as one body. The undoped stacks' and crystalline oxides' values were calculated beforehand in the DFT code, with the same PAW files. A threshold shift is the vacuum step of a blank, which is the same stack with a layer of HfO₂, less this stack's.", "check_against_measurements": "This method missed its check: for six elements, differences between mean shifts were 0.32 V off, where 0.25 was allowed and predicting no change gives 0.44. That supports a large change's direction, and not its size. The other quantities are unchecked. No measured shift was compared for Ca. No measured shift was compared for Po.", "limits": "There is no silicon channel, gate metal or fixed charge, and the layer was put at the interface by hand. The potentials have no explicit long-range electrostatics. PET-MAD's energies favour large dipoles more than r²SCAN's do, so it probably exaggerates differences between layers. The slab's free faces can set its gap. The melt's height is fixed by an assumed volume for each oxide, which the added thickness mostly repeats.", "note": "This is one small glass. Its step scatters from glass to glass by 0.6 to 1.2 V, depending on the layer, so only the mean of many is a prediction. A state's shares are as the DFT code divides it among the atoms, and another division would give other shares.", "zero_of_the_shifts": "The blank only adds HfO₂ to HfO₂, which should shift nothing, yet its vacuum step lies 0.26 ± 0.05 V from that of the stack with no layer, for an unknown cause. So the zero of these shifts is unsure by about that much, and those from the blank were mostly more negative than the measured ones.", "threshold_shift_of_all_cells_V": {"mean": -0.968, "standard_error": 0.074, "cells": 127, "mean_from_the_stack_with_no_layer": -0.707}, "r2SCAN": {"vacuum_step_hafnia_less_silica_eV": -0.566, "slab_gap_eV": 3.358, "highest_filled_state_shares": {"O": 0.95, "Si": 0.0, "Hf": 0.04, "Po": 0.0, "Ca": 0.0}, "lowest_empty_state_shares": {"O": 0.49, "Si": 0.03, "Hf": 0.02, "Po": 0.46, "Ca": 0.01}, "threshold_shift_V": -1.296, "largest_force_left_eV_per_angstrom": 0.544, "dopants": {"Ca": {"effective_coordination_number": 5.2, "oxygen_bond_angstrom": 2.348, "share_of_its_oxygens_on_Si": 0.39, "share_of_its_oxygens_on_Hf": 0.65}, "Po": {"effective_coordination_number": 3.5, "oxygen_bond_angstrom": 2.08, "share_of_its_oxygens_on_Si": 0.46, "share_of_its_oxygens_on_Hf": 0.38}}, "Si_O_Si_bridges": 41, "oxygens_on_one_Si": 15, "O_O_bonds": 0}, "structure_from_the_learned_potentials": {"cell_angstrom": [10.5, 10.5, 29.0], "elements": "O O O O Si O Si O O O O O Si O O Si Si Si O Si Si O O O Si O Si O O Si O O O Si O O O O O Si Si O O Si O O O O O Si Si O O O O O O Si Si O Si O O O Si Si O O Si O O Si O Hf Hf O O O O O O O O O O O O Hf O O Hf Hf O O O Hf Hf O O Hf O Hf Hf O Hf Hf Hf Hf O O Hf O Hf O O O O O O O O O O Hf O O O O Hf Hf Hf Hf O O O O Hf O Hf O O Hf O O Po O O O O O O O Po O Po Po O Ca O Ca Ca Ca O O", "tags": "01001111001000010100011011110001001000001110110010001011111100011010110121211222221112211222122211121112112111222212111121112122211212222221211111111111111111111111", "positions_angstrom": [[7.958, 3.794, 7.682], [6.311, 8.968, 10.15], [5.118, 6.359, 5.382], [9.864, 5.05, 6.131], [2.901, 9.726, 9.561], [0.726, 2.826, 9.759], [3.063, 4.656, 10.989], [5.071, 0.442, 11.404], [9.252, 0.925, 7.833], [0.346, 1.408, 5.7], [6.33, 2.784, 12.213], [6.62, 9.999, 7.696], [1.799, 3.466, 8.644], [5.679, 4.941, 7.47], [5.818, 0.955, 5.523], [1.848, 7.541, 11.171], [1.825, 1.175, 6.378], [8.538, 6.051, 12.056], [1.164, 7.209, 6.589], [4.845, 2.131, 6.073], [5.746, 4.946, 5.838], [6.363, 3.72, 9.752], [2.104, 3.948, 12.065], [1.703, 10.051, 6.383], [0.847, 1.354, 10.439], [8.675, 9.477, 15.052], [2.348, 8.329, 14.113], [9.864, 5.049, 11.966], [5.318, 7.782, 7.711], [0.31, 5.913, 7.163], [3.46, 8.271, 6.037], [5.765, 7.463, 15.957], [8.858, 8.914, 8.862], [5.643, 9.071, 8.645], [7.131, 5.236, 11.853], [2.117, 8.838, 8.462], [7.311, 4.863, 5.373], [4.976, 3.59, 5.321], [1.847, 2.175, 7.666], [2.095, 8.552, 6.863], [9.566, 7.545, 9.506], [2.84, 8.824, 10.905], [7.576, 0.634, 9.912], [9.296, 1.217, 6.204], [1.679, 7.598, 12.783], [3.083, 3.888, 9.521], [4.357, 10.012, 8.963], [9.771, 6.56, 8.188], [8.611, 6.946, 10.663], [6.4, 3.652, 8.155], [5.002, 7.804, 6.111], [8.697, 2.614, 5.628], [0.476, 7.775, 10.329], [8.28, 0.032, 5.654], [10.149, 0.319, 10.142], [4.6, 4.635, 11.496], [10.126, 7.943, 16.465], [8.886, 0.042, 9.141], [6.495, 10.451, 10.956], [2.577, 6.185, 10.708], [6.719, 10.214, 6.058], [3.318, 1.574, 5.8], [5.481, 2.404, 7.584], [1.004, 1.453, 12.065], [7.56, 1.931, 12.818], [8.514, 4.124, 6.185], [2.252, 0.65, 9.97], [6.064, 8.851, 5.434], [6.122, 4.12, 11.301], [2.407, 7.323, 15.314], [1.253, 4.799, 7.895], [9.266, 9.334, 16.699], [6.313, 2.358, 21.855], [8.648, 9.36, 19.649], [7.778, 2.355, 23.248], [2.205, 5.754, 17.86], [10.184, 4.107, 20.027], [1.06, 5.858, 21.858], [1.06, 9.362, 21.855], [1.063, 2.361, 21.864], [9.036, 9.371, 21.657], [3.824, 7.612, 23.614], [10.135, 9.318, 18.376], [2.048, 9.397, 17.94], [2.049, 2.36, 17.995], [6.63, 4.103, 23.677], [3.787, 9.372, 21.658], [0.941, 0.6, 18.344], [7.714, 0.623, 19.561], [3.822, 4.11, 23.624], [5.2, 7.606, 22.148], [7.783, 5.855, 23.246], [8.953, 2.454, 12.201], [1.385, 7.611, 23.667], [9.038, 2.359, 21.665], [5.194, 0.608, 22.147], [6.154, 4.15, 18.156], [4.957, 7.536, 20.018], [9.845, 0.415, 16.739], [10.444, 0.611, 22.15], [4.875, 0.629, 19.998], [9.046, 2.285, 16.04], [3.551, 9.359, 19.505], [6.636, 7.606, 23.673], [3.546, 5.869, 19.584], [6.163, 7.574, 18.184], [7.783, 9.36, 23.244], [3.59, 2.301, 19.528], [10.233, 0.792, 19.987], [2.405, 0.596, 19.775], [2.532, 5.858, 23.244], [6.31, 9.357, 21.858], [2.531, 2.359, 23.252], [9.07, 4.11, 23.621], [7.502, 2.551, 17.424], [1.378, 0.608, 23.676], [4.929, 9.153, 18.071], [2.426, 4.107, 19.859], [9.683, 3.974, 15.323], [7.643, 4.062, 19.624], [9.07, 0.607, 23.622], [10.198, 7.449, 19.969], [4.973, 4.116, 19.942], [8.788, 5.841, 19.475], [6.627, 0.608, 23.673], [1.412, 9.709, 14.283], [3.82, 0.611, 23.62], [1.382, 4.112, 23.679], [10.448, 7.611, 22.145], [8.763, 2.364, 19.506], [0.895, 7.573, 18.216], [10.446, 4.108, 22.153], [7.603, 7.625, 19.68], [9.037, 5.861, 21.661], [9.074, 7.612, 23.614], [3.79, 5.856, 21.661], [2.531, 9.363, 23.242], [3.787, 2.363, 21.666], [5.195, 4.104, 22.152], [7.798, 9.129, 17.53], [6.311, 5.854, 21.862], [1.002, 4.118, 18.445], [7.459, 2.099, 14.466], [7.468, 5.86, 17.786], [5.335, 2.349, 15.435], [7.392, 0.292, 12.427], [10.128, 1.434, 14.41], [10.05, 2.622, 17.915], [5.539, 4.314, 16.022], [10.181, 5.741, 17.999], [3.887, 2.401, 14.121], [8.527, 6.812, 13.462], [9.999, 10.13, 13.561], [4.912, 5.906, 18.062], [5.918, 8.856, 14.502], [0.18, 3.439, 12.959], [5.729, 10.446, 15.629], [3.879, 5.949, 16.067], [2.413, 7.58, 19.674], [6.139, 0.521, 17.984], [8.932, 6.127, 15.655], [3.319, 0.761, 12.624], [4.849, 2.486, 17.924], [3.849, 9.012, 13.8]]}, "structure_after_r2SCAN": {"cell_angstrom": [10.5, 10.5, 29.0], "elements": "O O O O Si O Si O O O O O Si O O Si Si Si O Si Si O O O Si O Si O O Si O O O Si O O O O O Si Si O O Si O O O O O Si Si O O O O O O Si Si O Si O O O Si Si O O Si O O Si O Hf Hf O O O O O O O O O O O O Hf O O Hf Hf O O O Hf Hf O O Hf O Hf Hf O Hf Hf Hf Hf O O Hf O Hf O O O O O O O O O O Hf O O O O Hf Hf Hf Hf O O O O Hf O Hf O O Hf O O Po O O O O O O O Po O Po Po O Ca O Ca Ca Ca O O", "tags": "01001111001000010100011011110001001000001110110010001011111100011010110121211222221112211222122211121112112111222212111121112122211212222221211111111111111111111111", "positions_angstrom": [[7.958, 3.794, 7.682], [6.326, 8.935, 10.131], [5.118, 6.359, 5.382], [9.864, 5.05, 6.131], [2.887, 9.744, 9.536], [0.725, 2.834, 9.769], [3.079, 4.756, 10.922], [5.099, 0.281, 11.526], [9.252, 0.925, 7.833], [0.346, 1.408, 5.7], [6.263, 2.71, 12.154], [6.62, 9.999, 7.696], [1.799, 3.466, 8.644], [5.679, 4.941, 7.47], [5.818, 0.955, 5.523], [1.838, 7.531, 11.121], [1.825, 1.175, 6.378], [8.38, 6.156, 12.001], [1.164, 7.209, 6.589], [4.845, 2.131, 6.073], [5.746, 4.946, 5.838], [6.336, 3.667, 9.738], [2.069, 4.23, 12.025], [1.703, 10.051, 6.383], [0.868, 1.317, 10.365], [8.744, 9.535, 14.531], [2.315, 8.25, 14.02], [9.783, 5.324, 12.262], [5.318, 7.782, 7.711], [0.31, 5.913, 7.163], [3.46, 8.271, 6.037], [5.942, 7.318, 15.459], [8.858, 8.914, 8.862], [5.643, 9.071, 8.645], [7.132, 5.137, 11.804], [2.117, 8.838, 8.462], [7.311, 4.863, 5.373], [4.976, 3.59, 5.321], [1.847, 2.175, 7.666], [2.095, 8.552, 6.863], [9.532, 7.536, 9.484], [2.702, 8.934, 10.936], [7.498, 0.642, 9.808], [9.296, 1.217, 6.204], [1.678, 7.413, 12.738], [3.089, 3.899, 9.504], [4.357, 10.012, 8.963], [9.771, 6.56, 8.188], [8.507, 6.91, 10.546], [6.4, 3.652, 8.155], [5.002, 7.804, 6.111], [8.697, 2.614, 5.628], [0.417, 7.742, 10.355], [8.28, 0.032, 5.654], [10.099, 0.328, 10.135], [4.605, 4.686, 11.47], [10.191, 7.846, 15.686], [8.849, 0.044, 9.117], [6.504, 10.419, 10.919], [2.701, 6.307, 10.52], [6.719, 10.214, 6.058], [3.318, 1.574, 5.8], [5.481, 2.404, 7.584], [1.14, 1.259, 11.946], [7.631, 1.93, 12.607], [8.514, 4.124, 6.185], [2.218, 0.679, 9.717], [6.064, 8.851, 5.434], [6.084, 4.073, 11.27], [2.3, 7.343, 15.34], [1.253, 4.799, 7.895], [9.375, 9.216, 16.123], [6.448, 2.192, 21.252], [8.909, 9.144, 19.039], [7.912, 2.189, 22.644], [2.439, 5.472, 17.208], [10.341, 4.004, 19.434], [1.194, 5.692, 21.255], [1.195, 9.196, 21.252], [1.197, 2.195, 21.262], [9.17, 9.205, 21.054], [3.959, 7.446, 23.011], [10.36, 9.072, 17.667], [2.276, 9.348, 17.279], [2.182, 2.194, 17.43], [6.765, 3.937, 23.074], [3.922, 9.206, 21.055], [1.11, 0.437, 17.77], [7.908, 0.425, 18.992], [3.957, 3.944, 23.021], [5.335, 7.44, 21.545], [7.917, 5.689, 22.643], [8.91, 2.591, 11.889], [1.52, 7.444, 23.064], [9.173, 2.193, 21.062], [5.329, 0.442, 21.544], [6.344, 4.034, 17.625], [5.061, 7.382, 19.431], [9.902, 0.323, 16.268], [10.579, 0.445, 21.546], [5.01, 0.499, 19.369], [9.153, 2.156, 15.631], [3.692, 9.205, 18.9], [6.77, 7.44, 23.07], [3.676, 5.707, 18.981], [6.306, 7.43, 17.664], [7.917, 9.193, 22.641], [3.709, 2.129, 18.94], [10.374, 0.567, 19.375], [2.53, 0.435, 19.227], [2.667, 5.692, 22.641], [6.444, 9.191, 21.255], [2.666, 2.193, 22.649], [9.204, 3.944, 23.018], [7.619, 2.384, 17.003], [1.513, 0.442, 23.073], [5.094, 9.007, 17.504], [2.566, 3.945, 19.292], [9.845, 3.894, 14.814], [7.805, 3.944, 19.085], [9.204, 0.441, 23.019], [10.305, 7.353, 19.397], [5.113, 3.9, 19.305], [9.014, 5.743, 18.912], [6.762, 0.442, 23.07], [1.452, 9.664, 14.011], [3.955, 0.445, 23.017], [1.516, 3.946, 23.076], [10.582, 7.445, 21.542], [8.869, 2.197, 18.964], [1.198, 7.415, 17.274], [10.581, 3.941, 21.55], [7.746, 7.475, 19.125], [9.172, 5.695, 21.058], [9.209, 7.446, 23.011], [3.924, 5.69, 21.058], [2.666, 9.196, 22.639], [3.922, 2.197, 21.063], [5.329, 3.938, 21.549], [7.95, 8.956, 16.975], [6.446, 5.688, 21.259], [1.161, 3.97, 17.876], [7.648, 2.054, 14.213], [7.64, 5.701, 17.226], [5.248, 2.256, 15.028], [7.534, 0.285, 12.24], [10.229, 1.413, 14.003], [10.184, 2.532, 17.39], [5.674, 4.209, 15.487], [10.391, 5.66, 17.364], [3.476, 2.257, 14.195], [8.097, 7.083, 13.274], [10.108, 10.133, 13.14], [5.075, 5.763, 17.499], [6.014, 8.742, 14.055], [0.114, 3.525, 12.791], [5.79, 10.366, 15.115], [4.056, 5.816, 15.5], [2.541, 7.413, 18.887], [6.324, 0.346, 17.44], [8.894, 6.04, 15.238], [3.228, 0.534, 12.723], [4.937, 2.305, 17.224], [3.85, 8.733, 13.681]]}, "run_times": ["melt and quench of 2 cells with the learned potential PET-MAD, 64 runs (164 atoms): 1,978 to 8,835 s each on 4 vCPUs (AMD EPYC, Intel Xeon).", "r²SCAN relaxation, 127 runs (164 atoms): 495 to 2,556 s each on 16 vCPUs (AMD EPYC, Intel Xeon).", "HSE06 single point, 4 runs (164 atoms): 1,406 to 2,789 s each on 16 vCPUs (Intel Xeon)."]}